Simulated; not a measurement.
{"formula": "Zr3NiO", "space_group": "Cmcm", "property": "lattice thermal conductivity", "of": {"temperature_K": 300}, "method": {"name": "the phonons' Boltzmann equation with three-phonon, four-phonon and isotope scattering but none by electrons, and wave-like tunnelling between branches, on forces from r²SCAN", "program": "The DFT code, phono3py 4.13 and FourPhonon 1.3, with our own scripts for the force constants", "known_error": "In our test on six metals, against the lattice's part in published calculations that have the electrons' scattering, three came within 15% and three were about 2 to 4 times too high, and four carbides and nitrides that we checked for their high values were 4 to 9 times too high."}, "notes": ["The crystal is taken as perfectly ordered, and any mixing of its elements on one kind of site, as in a solid solution, would usually lower the conductivity, and greatly if their masses differ widely.", "The conductivity is a mean over directions, for the perfect lattice as it is at 0 K, whether or not that survives to this temperature.", "The force constants were fitted to the forces in 128 randomly displaced supercells, without the long-range forces of Born charges, which need a gap.", "In r²SCAN the crystal has no gap, or one of under 0.1 eV. Heat that electrons carry, which is most of a good metal's, is left out, and so is their scattering of phonons. In our test, InAs, InSb and black phosphorus, whose calculated gaps are under 0.1 eV, came within 13% of their measured conductivities. Cu, TiC and θ-TaN came within 15% of the lattice's part in published calculations that have that scattering, but W was 4 times as high. Al was about 2 to 3.5 times as high as published even without it. TiN, HfN, TaC and NbC, which were checked for their high values, were 4 to 9 times as high as published lattice parts.", "The strongest bonds set the cubic forces' share, which says little of a loosely held atom.", "The carriers' medians are weighted by the heat that each mode carries, and that of the free path needn't be the product of the other two. These medians follow whichever modes still carry the heat, so more scattering can raise them.", "Branches are counted from the lowest at each wavevector.", "The phonons' mesh has 1,050 wavevectors, and a listed mode's share of the heat is that of all its equivalent wavevectors together. The modes nearest Γ also stand for the longer waves that the mesh misses, so their shares, and those of the lowest frequencies, depend on the mesh.", "Tunnelling between branches is in the conductivity, and is left out of the shares of the heat and of the medians.", "The grains' walls are taken to scatter every phonon. The values by axis within one grain have the bulk crystal's tunnelling.", "An element's sites are numbered in the order in which the structure lists them.", "The heat capacity and the diffusivity too are the vibrations' alone.", "The supercells' electrons are smeared by 0.2 eV, which weakens any anomaly that comes from the Fermi surface.", "Wavevectors q are in the reciprocal axes of the conventional cell."], "structure": {"cell": {"a": 3.334, "b": 10.944, "c": 8.79}, "sites": [["Zr", "4c", 0, 0.0658, 0.25], ["Zr", "8f", 0, 0.3649, 0.0595], ["Ni", "4c", 0, 0.7558, 0.25], ["O", "4a", 0, 0, 0]], "relaxed_in": "r²SCAN", "starting_structure": "a calculated one from the Materials Project"}, "values": {"conductivity_W_per_m_K": 7.3, "conductivity_by_axis_W_per_m_K": {"a": 8.7, "b": 5.8, "c": 7.5}, "isotopically_pure_conductivity_W_per_m_K": 7.6, "conductivity_in_100_nm_grains_W_per_m_K": 4.8, "conductivity_by_axis_within_one_100_nm_grain_W_per_m_K": {"a": 6.1, "b": 3.5, "c": 4.8}, "frequency_below_which_heat_is_carried_in_100_nm_grains_cm-1": {"50%": 84, "90%": 158}, "percent_of_heat_by_the_lowest_three_branches_in_100_nm_grains": 57, "lattice_thermal_diffusivity_mm2_per_s": 3.1, "isochoric_heat_capacity_MJ_per_m3_K": 2.35, "heat_carriers": {"median_free_path_nm": 39, "median_speed_km_per_s": 2.9, "median_lifetime_ps": 11, "percent_of_heat_capacity_that_carries_half_the_heat": 1.1}, "frequency_below_which_heat_is_carried_cm-1": {"50%": 67, "90%": 146}, "percent_of_heat_by_frequency_cm-1": {"0 to 40": 22, "40 to 60": 21, "60 to 80": 17, "80 to 100": 12, "100 to 120": 9, "120 to 140": 6, "140 to 160": 6, "160 to 180": 4, "over 180": 3}, "percent_of_heat_by_branch": {"1": 21, "2": 21, "3": 27, "4": 6, "5": 7, "6": 2, "7 to 30": 16}, "modes_that_carry_the_most_heat": [{"branch": 3, "at": "q = (1/15, 0, 0)", "equivalent_wavevectors": 2, "frequency_cm-1": 41, "speed_km_per_s": 6.0, "lifetime_ps": 56, "percent_of_heat": 2.9}, {"branch": 3, "at": "q = (0, 1/5, 0)", "equivalent_wavevectors": 2, "frequency_cm-1": 36, "speed_km_per_s": 5.8, "lifetime_ps": 66, "percent_of_heat": 2.8}, {"branch": 3, "at": "q = (0, 0, 1/7)", "equivalent_wavevectors": 2, "frequency_cm-1": 33, "speed_km_per_s": 6.1, "lifetime_ps": 70, "percent_of_heat": 2.8}, {"branch": 3, "at": "q = (0, 1/5, 1/7)", "equivalent_wavevectors": 4, "frequency_cm-1": 46, "speed_km_per_s": 5.4, "lifetime_ps": 41, "percent_of_heat": 2.5}, {"branch": 3, "at": "q = (1/15, 0, 1/7)", "equivalent_wavevectors": 4, "frequency_cm-1": 52, "speed_km_per_s": 5.9, "lifetime_ps": 32, "percent_of_heat": 2.5}, {"branch": 3, "at": "q = (1/15, 1/5, 1/7)", "equivalent_wavevectors": 8, "frequency_cm-1": 62, "speed_km_per_s": 5.5, "lifetime_ps": 19, "percent_of_heat": 2.3}, {"branch": 1, "at": "q = (1/15, 1/5, 1/7)", "equivalent_wavevectors": 8, "frequency_cm-1": 33, "speed_km_per_s": 3.0, "lifetime_ps": 43, "percent_of_heat": 1.6}, {"branch": 3, "at": "q = (1/15, 1/5, 0)", "equivalent_wavevectors": 4, "frequency_cm-1": 54, "speed_km_per_s": 5.7, "lifetime_ps": 20, "percent_of_heat": 1.4}], "heat_capacity_weighted_anharmonic_linewidth_percent_of_frequency": 1.3, "cubic_forces_at_classical_thermal_displacements_percent_of_harmonic": 16, "four_phonon_percent_of_heat_carrying_phonons_scattering": 4, "tunnelling_percent_of_conductivity": 3}, "ground_state": {"method": "r²SCAN", "program": "dft", "energy_above_hull_meV_per_atom": 0, "magnetic_order": "none"}, "notes_on_the_results": {"notes": ["The conductivity would be 5% higher without four-phonon scattering, and unchanged in the relaxation-time approximation.", "Our own correction for the longest sound waves, which phono3py's mesh samples poorly, gives 11% of the conductivity.", "Tunnelling isn't calculated again for the mean values without four-phonon scattering, with one isotope of each element and in grains, but is held at 0.21 W/(m K).", "By the fitted force constants, the lowest optical mode at Γ is 88 cm⁻¹, moving the atoms mostly along b, with 86% of its kinetic energy on Zr (81% on Zr2); and the lowest mode of the waves that double the cell, at q = (1/2, 1/2, 0), is 38 cm⁻¹, with 60% of its kinetic energy on Ni and 40% on Zr (23% on Zr2 and 17% on Zr1). Under 40 cm⁻¹ the fit can be off by tens of cm⁻¹, and can hide a weak instability. But a separate calculation by frozen waves gave 28 cm⁻¹ for the lowest mode of the waves that double the cell. So at least one of the two calculations is off there, and the conductivity may be too.", "A separate calculation of its harmonic spectrum, by frozen waves, found no imaginary mode at its own wavevectors."]}, "run_times": {"this_property": ["Drawing of randomly displaced supercells: 2 s on 4 vCPUs (Intel Xeon).", "r²SCAN single point, 132 runs: from 19 s (30 atoms, 45 k-points) to 85 s (50 atoms, 60 k-points) on 16 vCPUs, summing to 85 min.", "phono3py and FourPhonon, phonon Boltzmann transport with three-phonon scattering and randomly sampled four-phonon processes, after a fit of force constants to given forces (10 atoms, 1,050 three-phonon q-points): 3.2 min on 16 vCPUs (Intel Xeon).", "Together these used 23 vCPU-hours."]}}